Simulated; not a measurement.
{"title": "A matched pair for the selective deposition of HfO₂: Hf(MeCp)₂Me₂, with BuSH as the inhibitor, on W(110) and on SiO₂", "precursor": "Hf(MeCp)₂Me₂ [dimethylbis(methylcyclopentadienyl)hafnium]", "inhibitor": "BuSH [butanethiol]", "co-reactant": "H₂O [water]", "series": ["Selective deposition: each precursor, after BuSH [butanethiol], on two surfaces. The first is bare W(110), and the second is amorphous SiO₂ with 4.1 OH per nm²", "Selective deposition: Hf(MeCp)₂Me₂ [dimethylbis(methylcyclopentadienyl)hafnium], after each inhibitor, on two surfaces. The first is bare W(110), and the second is amorphous SiO₂ with 4.1 OH per nm²"], "method": "Plane-wave PAW DFT, on periodic slabs. Learned potentials quenched any glass and proposed the poses and paths, and r²SCAN+rVV10 refined the lowest, so it gives the structures, bond lengths and charges. The other functionals' energies are single points on those structures, with hybrids only where the slab has a gap. A lower pose or path may exist, and only a few sorts of first reaction were searched. On a layer those were up to three sorts at what is left of the surface, and one attack on the inhibitor.", "known_errors": "Such calculations failed our test of whether they predict a measured selectivity. A kinetic rule, which we fixed beforehand, turned their energies into a call of growth on one surface, on the other, or with no selectivity. It was right for 22 of 50 published cases (44%), where always saying “no selectivity” is right for 25. Of the 25 selective cases it got 6 and had 3 backwards, and it called 9 of the other 25 selective. Where all the functionals agreed it was right for 19 of 38. On 24 further cases it got 11, as does that same guess. This tests the slabs, the energies and that rule together, and says nothing of any one energy's accuracy. The simpler comparisons of rates that are given here weren't tested themselves, and neither they nor the methods' agreement should be read as a forecast of whether or where a film grows. Each surface is one small, ideal patch, which is taken to stay as it is. A rate is that of the most reactive site that was found, however scarce, so a face with few such sites can seem as reactive as one with many. Steps, grain boundaries, dirt, later reactions, the precursor's decomposition in the gas and the growth of nuclei are left out, so a ratio of first steps' rates isn't a film's selectivity. This method's transition states missed our check against measurements: r²SCAN+rVV10 put 18 of 19, mostly of small molecules on silicon and metals, lower against the gas than experiments do, and was off by 0.38 eV on average (76% of their mean size, or 3.7 decades in a rate at 250 °C), and rev-vdW-DF2 by 0.30 eV (59%). A second check judged r²SCAN+rVV10's mean errors by pass marks that we fixed beforehand. Its measurements are mostly of small molecules, and its desorptions mostly of weakly bound ones, near 200 K. The 55 free-energy barriers to desorption from metals were 22% off, mostly too high, which passes, but is no better than guessing one value for all (rev-vdW-DF2 was 30% off, mostly too low, and misses). Without Au and Ag r²SCAN+rVV10's error is 32%, which would miss. The 31 on bare oxides and graphite were 18% off, which passes (rev-vdW-DF2 was 29% off, and misses). The 20 prefactors of desorption were 1.5 decades off, mostly too high, which only just passes, but is no better than guessing one value for all. The 16 free-energy barriers to a first reaction on metals were 26% off, mostly too low, which misses (rev-vdW-DF2 was 26% off, mostly too low, and misses). The 14 free-energy barriers to a layer's decomposition on metals were 51% off, mostly too high, which misses, and is no better than guessing one value for all (rev-vdW-DF2 was 50% off, and misses). The worst was four times too high, in a perfect layer that left its fragments no free site, and 3 more layers gave no value. The 10 chances that a precursor reacts at a collision were 4.2 decades off, too high in 8, which misses, and is no better than guessing one value for all (rev-vdW-DF2 was 4.0 decades off, too high in 8, and misses). About half of those references are our estimates from the dose that saturates a face, whereas the calculation is for its best site. The 12 chances that H₂ or CH₄ reacts at a collision with a metal were 1.6 decades off, too high in 12, which passes (rev-vdW-DF2 was 1.0 decades off, too high in 10, and passes). The 43 full layers' densities were 27% off, which misses. On metals the outcome was right for 42 of 43 molecules that react on heating, and 18 of 27 that leave whole, which misses. Another 5 of its slowest cases hadn't ended. No rate was checked for a precursor of Mo, Ru or Hf, on a native oxide, or for any precursor on a layer. The SiO₂ slab isn't in its lowest form. The values here count from the slab as it was prepared, unless they say otherwise.", "definitions": "Energies are electronic ones, in eV, with no zero-point term. A binding energy, a top and a reaction energy count from the surface and the molecule apart, and are negative where they lie lower. A reaction's top is its highest saddle, or what stands in for one, and its products may lie higher still. Its barrier is that top above the whole molecule's bound state, as it's given. No barrier was searched between that state and the gas or a path's start, so the desorption barrier is taken as the binding's size. A reaction's values are those of the site where its path was followed, and its product may lie lower at another. A table of the fastest reaction's rates takes each method's own fastest at each temperature. But on a layer each reaction's way in from the gas was followed too, and gives the top where it's the harder step. A layer's loss counts from the intact layer, with any co-reactant apart. It's that of one of the better-held molecules, so a weaker one may go sooner, and the last ones later. A method that has no value for it is given r²SCAN+rVV10's in the fates. Those and the uptakes are a freshly dosed layer's, before any co-reactant. A star marks what is bound to the surface, and ·H a molecule or ligand that has taken up a hydrogen.", "rates": {"about": "Rates are by transition-state theory, from each named method's energies on r²SCAN+rVV10's structures, with a value for each temperature. The spread is the range of the methods' logarithms. rev-vdW-DF2 and optB88-vdW are close kin, so their agreement shows little. Gases are ideal, with their translation, rigid rotation, symmetry number and spin. Calculated vibrations are r²SCAN+rVV10's harmonic ones, of the whole molecule and of the surface's light atoms that it engages. A small imaginary one counts as real, and any under 50 cm⁻¹ is raised to that. Estimated vibrations come from a rule of ours, which turns a gas's rigid motions into soft vibrations and is fitted to calculated ones, so their prefactors are only typical ones. On 919 calculated states, most of them outside that fit, it misses the free energy's thermal part by 12% on average (about 13-fold in a rate at 280 °C), and by far more with bulky ligands, so it's shifted to match a like calculated state where there is one. For a bulky precursor that is bonded or reacting on an insulator's layer, that shift instead comes from fits of ours to how tightly its structure is held, made on about 4,000 calculated states. With each face left out in turn, they miss those states' thermal part by 5% on average (about threefold in a rate at 250 °C). They're less sure in the most crowded states, and at a top that is no saddle. On a conductor's layer the same fits are used, and are less sure, since they were made on insulators. They're corrected there by half of their mean miss on the clean face, for that precursor or else for others. Every site is taken to cover 0.2 nm², to match the calculated one, to ignore its neighbours and to trap each molecule that strikes it while it's empty. Desorption follows from that by detailed balance. “At once” marks a constant over kT/h, about 10¹³ s⁻¹, where this theory fails and no spread is given. A reaction's rate is how fast an unreacted site is converted for good, if that were its only reaction. A product can fall back until its by-product leaves, or until a further step uses it up, which is assumed to take a second. Only the time that a site spends unreacted is counted, so a rate can exceed that step's. A reaction with no barrier, whose product lies below the bound molecule, is taken straight from the gas, with no wait as that molecule, so its rate is an upper limit. A layer's group that leaves as a molecule counts as lost only once it's in the gas. An H atom that splits off an arriving molecule on a metal is assumed not to return. The rate includes the wait for a molecule, so it can't exceed the collisions, and methods that all reach that limit may still differ on the barrier. Tunnelling, other conformers and a weakly bound molecule's free gliding are left out, so the spread isn't the whole error. These are single steps on an ideal face, and not rates of growth.", "celsius": [150, 250, 350], "pressures_Pa": {"precursor": 10, "inhibitor": 100, "co-reactant": 100}}, "surfaces": {"W(110)": {"is": "bare W(110)", "work_function_eV": {"r²SCAN+rVV10": 4.99}}, "SiO₂": {"is": "amorphous SiO₂ with 4.1 OH per nm²", "note": "This is one patch of 1.5 nm² of one glass, whose sites differ from each other and from other patches'. It has strained small rings, and hollows about 5 Å deep.", "slab's_band_edges_from_the_vacuum_eV": {"r²SCAN+rVV10": {"highest_filled": -8.15, "lowest_empty": -1.93}, "HSE06-D3(BJ)": {"highest_filled": -9.09, "lowest_empty": -1.75}}}}, "inhibitor_on_the_clean_surfaces": {"W(110)": {"cell": "1.13 nm², 64 atoms before the gas, 3×3 k-points and 510 eV", "whole_molecule": {"shortest_distances_Å": {"its S to the face's W": 2.42}, "bader_charge_of_the_bound_molecule_e": -0.22, "binding_energy_eV": {"r²SCAN+rVV10": -2.16, "rev-vdW-DF2": -1.87, "optB88-vdW": -1.83, "spread": "0.33 eV (15%)"}, "vibrations": "calculated", "desorption": {"log10_prefactor_per_second_at_250_C": 18.3, "log10_rate_constant_per_second": {"r²SCAN+rVV10": [-6.5, -1.8, 1.4], "rev-vdW-DF2": [-3.0, 1.1, 3.8], "optB88-vdW": [-2.5, 1.5, 4.2], "spread": [4.0, 3.3, 2.8]}}}, "fastest_reaction_by_r²SCAN+rVV10_at_250_C": {"equation": "BuSH → SBu* + H*, by S–H scission", "doubts": ["Some of these results are doubtful; see the notes after them."], "sort": "scission of its S–H bond", "bader_charge_of_the_gas's_atoms_at_its_end_e": -1.09, "vibrations": "calculated", "notes_on_the_results": {"doubts": ["No barrier was found on the path to its product, so its rate is an upper limit."]}}, "other_reactions": [{"equation": "BuSH → C₄H₉* + S* + H*, in which further bonds part too", "doubts": ["Some of these results are doubtful; see the notes after them."], "notes_on_the_results": {"doubts": ["Bonds other than its own changed too, and the energies include that.", "A path with a saddle 0.62 eV lower was passed over, for its poorer product or its other stages.", "Its reaction energy is that of a lower form of the product, to which no way was calculated."]}}]}, "SiO₂": {"whole_molecule": {"shortest_distances_Å": {"its S to the face's H": 2.17}, "bader_charge_of_the_bound_molecule_e": 0.09, "binding_energy_eV": {"r²SCAN+rVV10": -0.94, "rev-vdW-DF2": -0.9, "optB88-vdW": -1.14, "HSE06-D3(BJ)": -1.03, "ωB97M-V": -0.94, "spread": "0.24 eV (26%)"}, "vibrations": "calculated", "desorption": {"log10_prefactor_per_second_at_250_C": 17.4, "log10_rate_constant_per_second": {"r²SCAN+rVV10": [7.6, 9.5, 10.8], "rev-vdW-DF2": [8.1, 9.9, 11.1], "optB88-vdW": [5.2, 7.5, 9.1], "HSE06-D3(BJ)": [6.5, 8.6, 10.0], "ωB97M-V": [7.6, 9.5, 10.8], "spread": [2.9, 2.4, 2.0]}}}, "fastest_reaction_by_r²SCAN+rVV10_at_250_C": {"equation": "OH* + BuSH → SBu* + H₂O", "sort": "condensation of its S–H with the face's O–H group", "lengths_at_its_top_Å": {"S–H, parting": 1.68, "Si–O, parting": 1.74, "H–O, forming": 1.16, "Si–S, forming": 2.47}, "desorption_barrier_of_the_by_product_eV": {"r²SCAN+rVV10": 0.2, "rev-vdW-DF2": 0.06, "optB88-vdW": 0.13, "HSE06-D3(BJ)": 0.06, "ωB97M-V": 0.17, "spread": "0.14 eV (70%)"}, "vibrations": "calculated", "log10_prefactor_per_second_at_250_C": 11.9}, "other_reactions": [{"equation": "BuSH → SBu* + H*, by S–H scission, opening one of the face's Si–O bonds", "notes_on_the_results": {"doubts": ["At 250 °C its product mostly falls back.", "A path with a saddle 0.12 eV lower was passed over, for its poorer product or its other stages."]}}]}}, "inhibitor_layers": {"W(110)": {"form": "a layer of C₄H₉S from BuSH, held by S–W bonds (BuSH → C₄H₉S* + ½ H₂)", "molecules_in_the_cell": 9, "molecules_per_nm2": 6.1, "height_Å": 8.1, "bonds_to_the_face": {"S–W": {"for_each_molecule": 2.9, "mean_Å": 2.48}}, "share_of_the_face_hidden_from_above": 0.99, "widest_opening_from_above_Å": 0.4, "widest_opening_with_one_missing_Å": 3.0, "energy_of_adding_the_first_eV": {"r²SCAN+rVV10": -2.84, "rev-vdW-DF2": -2.58, "optB88-vdW": -2.56, "spread": "0.28 eV (10%)"}, "loss_by_heat": {"equation": "C₄H₉S* → C₄H₉* + S*", "doubts": ["Some of these results are doubtful; see the notes after them."], "vibrations": "calculated and estimated", "notes_on_the_results": {"doubts": ["By r²SCAN+rVV10 at 250 °C its product mostly falls back, so its rate of crossing is an upper limit on its decomposing by this path.", "In C₄H₉S* → C₄H₉* + S* nothing was followed to the gas. Its products were reached by no joined path, and may still lie far above their lowest places. So the molecule may decompose nearly as fast as it crosses that top.", "Its reaction energy is that of a lower form of the product, to which no way was calculated.", "The layer is crowded, in that its weakest molecule gains 0.6 eV less than a lone one in r²SCAN+rVV10. Any one molecule's loss can relieve that, so a fast loss may only thin the layer."]}}, "loss_by_H₂O": {"equation": "C₄H₉S* + H₂O → BuSH + OH*", "doubts": ["Some of these results are doubtful; see the notes after them."], "note": "In r²SCAN+rVV10 its top is crossed far faster than this, and the rate is set by the escape of what leaves.", "vibrations": "calculated", "notes_on_the_results": {"doubts": ["This is of H₂O's binding. The face has rearranged under the bound molecule, in that 1 of its W–S bonds parted. The binding includes that, and no barrier to it was searched for.", "The layer is crowded, in that its weakest molecule gains 0.6 eV less than a lone one in r²SCAN+rVV10. Any one molecule's loss can relieve that, so a fast loss may only thin the layer."]}}}, "SiO₂": {"form": "a layer of C₄H₉S from BuSH, held by S–Si bonds, in place of some of the face's OH (BuSH + OH* → C₄H₉S* + H₂O)", "molecules_in_the_cell": 5, "molecules_per_nm2": 3.4, "height_Å": 3.5, "bonds_to_the_face": {"S–Si": {"for_each_molecule": 1.0, "mean_Å": 2.11}}, "share_of_the_face_hidden_from_above": 0.94, "widest_opening_from_above_Å": 1.6, "widest_opening_with_one_missing_Å": 2.4, "face's_protons_left_in_the_cell": {"O–H": 1}, "energy_of_adding_the_first_eV": {"r²SCAN+rVV10": 0.24, "optB88-vdW": 0.06, "HSE06-D3(BJ)": 0.06, "ωB97M-V": 0.2}, "notes_on_the_results": {"doubts": ["By r²SCAN+rVV10 this form wouldn't be taken up in 100 s at 100 Pa and then stay for a second, between 100 and 300 °C, so the layer may not form.", "At 200 °C, with the inhibitor at 100 Pa and what it gives off at 0.1 Pa, this layer's free energy is about 1.7 eV a cell above that of the clean face, by r²SCAN+rVV10 and a lone molecule's thermal terms. So it would fill only with more of the inhibitor, or less of that gas."]}}}, "precursor_on_a_full_layer": {"W(110)": {"note": "These take the layer as given, though r²SCAN+rVV10 doesn't show it to stay at 150 or 250 or 350 °C.", "cell": "1.48 nm², with 210 atoms in the slab and its layer, 2×2 k-points and a cutoff of 510 eV", "not_searched": ["The clean face's reaction Hf(MeCp)₂Me₂ → Hf(MeCp)₂Me* + Me* wasn't searched here."], "whole_molecule": {"shortest_distances_Å": {"its H to an inhibitor's H": 2.26}, "height_of_its_Hf_above_the_undisturbed_layer's_highest_heavy_atom_Å": 4.1, "bader_charge_of_the_bound_molecule_e": 0.0, "binding_energy_eV": {"r²SCAN+rVV10": -0.51, "rev-vdW-DF2": -0.43, "optB88-vdW": -0.68, "spread": "0.25 eV (49%)"}, "vibrations": "estimated", "desorption": {"log10_rate_constant_per_second": {"r²SCAN+rVV10": ["at once", "at once", "at once"], "rev-vdW-DF2": ["at once", "at once", "at once"], "optB88-vdW": [11.6, 12.9, "at once"]}}}}, "SiO₂": "It wasn't calculated, since this layer isn't shown to stay at any of these temperatures, by any of the methods."}, "precursor_on_a_layer_with_one_molecule_missing": {"W(110)": {"note": "These take the layer as given, though r²SCAN+rVV10 doesn't show it to stay at 150 or 250 or 350 °C.", "cell": "1.48 nm², with 196 atoms in the slab and its layer, 2×2 k-points and a cutoff of 510 eV", "not_searched": ["The clean face's reaction Hf(MeCp)₂Me₂ → Hf(MeCp)₂Me* + Me* wasn't searched here."], "whole_molecule": {"shortest_distances_Å": {"its H to an inhibitor's H": 2.12}, "height_of_its_Hf_above_the_undisturbed_layer's_highest_heavy_atom_Å": 2.8, "bader_charge_of_the_bound_molecule_e": 0.01, "binding_energy_eV": {"r²SCAN+rVV10": -0.65, "rev-vdW-DF2": -0.58, "optB88-vdW": -0.91, "spread": "0.33 eV (51%)"}, "vibrations": "estimated", "desorption": {"log10_rate_constant_per_second": {"r²SCAN+rVV10": [11.9, "at once", "at once"], "rev-vdW-DF2": [12.8, "at once", "at once"], "optB88-vdW": [8.8, 10.7, 11.9], "spread": [4.0, null, null]}}}, "fastest_reaction_by_r²SCAN+rVV10_at_250_C": {"equation": "Hf(MeCp)₂Me₂ → C₁₄H₁₉Hf* + H*, by C–H scission", "doubts": ["Some of these results are doubtful; see the notes after them."], "sort": "scission of one of its C–H bonds", "lengths_at_its_top_Å": {"C–H, parting": 1.65}, "reaction_energy_eV": {"r²SCAN+rVV10": 0.49, "rev-vdW-DF2": 0.67, "optB88-vdW": 0.36, "spread": "0.31 eV (63%)"}, "vibrations": "estimated", "log10_prefactor_per_second_at_250_C": 10.5, "notes_on_the_results": {"doubts": ["Its product has a HfC₁₄H₁₉ with no bond to the face or the layer. Whether that would stay wasn't calculated.", "The search met a form of the layer that lies 0.20 eV below the one that it was given, and its energies count from that."]}}, "notes_on_the_results": {"doubts": ["The search met a form of the layer that lies 0.20 eV below the one that it was given, and its energies count from that."]}}, "SiO₂": "It wasn't calculated, since this layer isn't shown to stay at any of these temperatures, by any of the methods."}, "comparison": {"about": "These are calculated steps on ideal slabs, and no forecast of whether or where a film grows, even where the methods agree. A rule that we built on such steps called 22 of 50 published cases of selective deposition rightly (44%), where always saying “no selectivity” gets 25. What follows comes from the same states as the rates above. The precursor's uptake is how often an empty site gains it for at least a second. Where the bound molecule stays that long, every collision is assumed to count, less any that a calculated saddle before that state turns back. Otherwise it's the collisions times the chance of its likeliest reaction that leaves its central atom there. It has a range where a product can fall back or carry that atom off, or where the whole molecule, if it ignored its neighbours, would fill most sites but leaves within a second, as the further step that uses that state up takes a second or no time. Where r²SCAN+rVV10 has a by-product leave within that second, its calculated exit is the further step, and gives no range. By our own criterion the inhibitor stays where a lone molecule takes the layer's form within 100 s at 100 Pa, and then can't return to the gas within a second. A form that loses an H to a metal, or an acidic one to a bare metallic nitride's N or a metal's adsorbed O (whose hop to the metal is assumed), stays instead unless it's over 0.2 eV uphill in free energy, with that H adsorbed or gone as H₂ at 0.1 Pa, and always where we lack the H's energy. The layer is then taken to be complete, unless heat removes one of its molecules, or takes one over the top of a scission on a metal (other than a β hydrogen's), within a second, which may only thin it, and the precursor then has no rate. Nor has it where a form that wouldn't last crosses such a top, or loses one of two fragments other than H, sooner than it returns to the gas. Otherwise, where no form stays the surface is taken to be clean, though a few molecules may still break there, and where only another form does, whose layer wasn't calculated, the precursor has no rate. A layer is full by our own cut-off on what a further molecule gains, and a missing molecule's site is as it was before the inhibitor came. Further bonds, cross-links and reactions of a molecule's leftover ligands are left out, and only a few sorts of loss were searched. A form that has given off a by-product is assumed not to return, though on a hydroxylated oxide it might, by taking a neighbouring OH's proton.", "the_inhibitor's_fate": {"W(110)": {"r²SCAN+rVV10": ["thins or decomposes", "thins or decomposes", "thins or decomposes"], "rev-vdW-DF2": ["thins or decomposes", "thins or decomposes", "thins or decomposes"], "optB88-vdW": ["thins or decomposes", "thins or decomposes", "thins or decomposes"]}, "SiO₂": {"r²SCAN+rVV10": ["reacts too slowly to stay", "reacts too slowly to stay", "reacts too slowly to stay"], "rev-vdW-DF2": ["reacts too slowly to stay", "reacts too slowly to stay", "reacts too slowly to stay"], "optB88-vdW": ["reacts too slowly to stay", "reacts too slowly to stay", "reacts too slowly to stay"], "HSE06-D3(BJ)": ["reacts too slowly to stay", "reacts too slowly to stay", "reacts too slowly to stay"], "ωB97M-V": ["reacts too slowly to stay", "reacts too slowly to stay", "reacts too slowly to stay"]}}, "log10_of_the_precursor's_uptake_on_W(110)_over_that_on_SiO₂": {"without the inhibitor": {"r²SCAN+rVV10": [0.7, 1.7, 2.4], "rev-vdW-DF2": [1.4, 2.3, 2.9], "optB88-vdW": [0.0, 0.1, 0.4], "spread": [1.4, 2.2, 2.5]}}, "at_250_C": {"without the inhibitor": "By r²SCAN+rVV10, on W(110) the precursor binds by 2.8 eV and stays, and is assumed to be taken up at every collision, which is an upper limit, as any barrier on its way in is left out. On W(110) its bound state already has a bond far longer than in the gas, and so is partly reacted. On SiO₂ the precursor is taken up by reacting (O–H* + Hf(MeCp)₂Me₂ → O–Hf(MeCp)₂Me* + CH₄), at about 10^2 s⁻¹. Its calculated uptake is at least tenfold faster on W(110) by r²SCAN+rVV10 and rev-vdW-DF2, but within tenfold on the two by optB88-vdW. It's over 1 s⁻¹ on both by all 3 methods."}}, "run_times": {"about": "Measured hours of all the calculations that this pair draws on, most of which other records share. A card is a GPU.", "programs": ["dft", "dft", "PET-MAD-S 1.6.0", "dft-python", "simple-dftd3 1.7"], "r²SCAN+rVV10": {"core_hours": 2069.04, "card_hours": 1.55}, "rev-vdW-DF2": {"core_hours": 243.25}, "optB88-vdW": {"core_hours": 257.72}, "HSE06-D3(BJ)": {"core_hours": 1.49, "card_hours": 0.14}, "ωB97M-V": {"core_hours": 6.22, "card_hours": 0.26}, "searches, and other runs": {"core_hours": 714.68, "card_hours": 0.24}}}